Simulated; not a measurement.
{"formula": "C7H5Br2NS", "space_group": "P2_1/c", "property": "orbital make-up of the electronic states", "method": {"name": "r²SCAN+rVV10, with Löwdin's projections of the states", "program": "our DFT code", "known_error": "In our tests on 61 crystals, our DFT code and VASP agreed within 0.05 eV on a centre and 1 point on a share nine times in ten, but another choice of orbitals often changes a share by 10 to 60% of itself, and typically moves a centre by 0.1 eV, or by 0.3 for an early metal's d and 0.7 for a metal's p."}, "notes": ["Our DFT code projects the states on free atoms' orbitals, made orthogonal by Löwdin's method, and our own script averages over energy, so counts and shares are approximate.", "A shell's centre is the mean energy of the middle 80% of its filled states, over all its element's atoms, and its marks are the means around their 10% and 90% points. Its count includes its share of the bonds, so a formally empty shell has one too.", "Energies are from the valence-band top, and states are counted down to −12 eV. A shell may have gaps between its marks, so its centre is a mean and needn't be a level. Weight in a distant band can pull a mark far out, and the centre too.", "The shares of the highest filled and the lowest empty state are means over any states that are degenerate with them. Those within 0.3 eV can differ, since a flatter band nearby can outweigh that state.", "The rest of the states lies in shells that aren't named, such as most elements' outer s, or in no orbital, as between the atoms.", "These states are calculated without spin–orbit coupling, which would split Br 4p.", "The remaining notes are on the crystal's structure and ground state.", "In a crystal of molecules, the gap in r²SCAN+rVV10 was typically 35 to 45% narrower than by G₀W₀ in our tests."], "caution": "Some of these results are doubtful; see the notes after them.", "structure": {"cell": {"a": 7.847, "b": 7.905, "c": 14.184, "beta": 99.6}, "sites": [["C", "4e", 0.0211, 0.08, 0.364], ["C", "4e", 0.0477, 0.2086, 0.0211], ["C", "4e", 0.1137, 0.7491, 0.0294], ["C", "4e", 0.1309, 0.6463, 0.111], ["C", "4e", 0.1831, 0.1188, 0.4145], ["C", "4e", 0.1953, 0.2274, 0.4921], ["C", "4e", 0.3989, 0.7318, 0.2064], ["H", "4e", 0.0568, 0.129, 0.0839], ["H", "4e", 0.2974, 0.0666, 0.392], ["H", "4e", 0.3211, 0.2396, 0.0314], ["H", "4e", 0.3215, 0.0132, 0.6872], ["H", "4e", 0.3548, 0.6396, 0.6884], ["N", "4e", 0.2919, 0.6104, 0.1676], ["S", "4e", 0.4151, 0.2014, 0.2218], ["Br", "4e", -0.0043, 0.0665, 0.7424], ["Br", "4e", 0.3112, 0.6766, 0.4799]], "relaxed_in": "r²SCAN+rVV10", "starting_structure": "a measured one from the Crystallography Open Database"}, "values": {"filled_shells": {"C 2p": {"electrons_per_atom": 2.7, "centre_eV": -5.24, "lower_mark_eV": -9.9, "upper_mark_eV": -1.3}, "H 1s": {"electrons_per_atom": 0.6, "centre_eV": -6.39, "lower_mark_eV": -10.4, "upper_mark_eV": -3.4}, "N 2p": {"electrons_per_atom": 3.6, "centre_eV": -6.6, "lower_mark_eV": -10.9, "upper_mark_eV": -1.0}, "S 3p": {"electrons_per_atom": 4.3, "centre_eV": -1.39, "lower_mark_eV": -4.9, "upper_mark_eV": -0.1}, "Br 4p": {"electrons_per_atom": 5.0, "centre_eV": -2.65, "lower_mark_eV": -5.8, "upper_mark_eV": -1.1}}, "shares_within_0.3_eV_of_the_valence_band_top_percent": {"S 3p": 76, "C 2p": 9, "Br 4p": 5, "N 2p": 4, "H 1s": 4, "the rest": 2}, "shares_within_0.3_eV_of_the_conduction_band_bottom_percent": {"C 2p": 66, "S 3p": 16, "N 2p": 6, "Br 4p": 3, "H 1s": 1, "the rest": 8}, "shares_of_the_highest_filled_state_percent": {"S 3p": 77, "Br 4p": 8, "C 2p": 6, "H 1s": 5, "N 2p": 3, "the rest": 1}, "shares_of_the_lowest_empty_state_percent": {"C 2p": 70, "S 3p": 15, "N 2p": 5, "Br 4p": 1, "the rest": 8}}, "ground_state": {"method": "r²SCAN+rVV10", "program": "our DFT code", "energy_above_hull_meV_per_atom": 305, "magnetic_order": "none"}, "notes_on_the_results": {"notes": ["What a shell has below the lowest energy that is counted, as in the 2s bands of N, O and F, is left out, so its count can be short. That limit may run through a band here, so the marks and centres of H 1s and N 2p may depend on it.", "The remaining notes are on the crystal's structure and ground state.", "Its volume ends 6% smaller than in the measured structure from which it began. The calculation leaves out thermal and zero-point expansion."]}, "run_times": {"this_property": ["Our DFT code, r²SCAN+rVV10 single point with density of states (64 atoms, 48 k-points, 196-point k-mesh for the density of states): 2.9 min on 16 vCPUs (Intel Xeon)."]}}